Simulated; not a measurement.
{"formula": "Sr3Zn2Ga3", "space_group": "Cmcm", "property": "electric field gradients and quadrupole couplings", "method": {"name": "r²SCAN", "program": "dft", "known_error": "In our tests on 74 crystals, 83 quadrupole couplings of various elements lay typically 10% from the measured ones, and within 25% four times in five, though small ones can be far off."}, "notes": ["The gradients are for atoms at rest. Vzz is the tensor's principal value of largest size. A coupling is the size of eQVzz/h, for the isotope's tabulated quadrupole moment Q (Stone, IAEA, INDC(NDS)-0833, 2021). A site's number counts its element's sites in the structure's order."], "caution": "Some of these results are doubtful; see the notes after them.", "structure": {"cell": {"a": 4.661, "b": 11.089, "c": 15.707}, "sites": [["Sr", "4c", 0, 0.0956, 0.25], ["Sr", "8f", 0, 0.3873, 0.1043], ["Zn", "8f", 0, 0.3136, 0.6005], ["Ga", "4c", 0, 0.7967, 0.25], ["Ga", "8f", 0, 0.1049, 0.0391]], "relaxed_in": "r²SCAN", "starting_structure": "a calculated one from the Alexandria database"}, "values": {"sites": {"Sr1": {"Vzz_1e21_V_per_m2": -0.84, "asymmetry": 1.0, "isotope": "87Sr", "quadrupole_coupling_size_MHz": 6.2, "highest_NQR_line_MHz": 0.945}, "Sr2": {"Vzz_1e21_V_per_m2": 3.67, "asymmetry": 0.03, "isotope": "87Sr", "quadrupole_coupling_size_MHz": 27.1, "highest_NQR_line_MHz": 4.52}, "Zn": {"Vzz_1e21_V_per_m2": 5.41, "asymmetry": 0.07, "isotope": "67Zn", "quadrupole_coupling_size_MHz": 16.0, "highest_NQR_line_MHz": 4.78}, "Ga1": {"Vzz_1e21_V_per_m2": 3.16, "asymmetry": 0.76, "Vzz_axis": "along a", "isotope": "69Ga", "quadrupole_coupling_size_MHz": 13.1, "highest_NQR_line_MHz": 7.12}, "Ga2": {"Vzz_1e21_V_per_m2": 5.19, "asymmetry": 0.18, "Vzz_axis": "at 76° to its shortest bond (to Ga)", "isotope": "69Ga", "quadrupole_coupling_size_MHz": 21.4, "highest_NQR_line_MHz": 10.8}}}, "ground_state": {"method": "r²SCAN", "program": "dft", "energy_above_hull_meV_per_atom": 28, "magnetic_order": "none"}, "notes_on_the_results": {"notes": ["By Löwdin's projections, Ga1's p orbital along the axis of Vzz holds 0.82 electrons, and the two across it 0.95 each on average; Ga2's p orbital along the axis of Vzz holds 0.81 electrons, and the two across it 0.89 each on average. These counts move charge from anions to cations, so they compare only between sites with like neighbours, and to about 0.03 electron. In our tests an imbalance of under 0.2 electron followed the gradient poorly.", "At Sr1, Sr2 and Zn, a coarser mesh of k-points may change the gradient by up to a quarter, or by 0.04 × 10²¹ V/m² where it is small.", "Where the asymmetry is near 1, Vzz's sign and axis say little."]}, "run_times": {"this_property": ["r²SCAN single point with electric field gradients, 2 runs (16 atoms): 15 s (288 k-points) and 30 s (480 k-points) on 16 vCPUs (AMD EPYC).", "r²SCAN single point (16 atoms, 288 k-points): 24 s on 16 vCPUs (AMD EPYC).", "Together these used 18 vCPU-minutes."]}}